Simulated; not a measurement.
{"formula": "TlFeBr4", "space_group": "Pnna", "property": "orbital make-up of the electronic states", "method": {"name": "r²SCAN+U+rVV10 (U = 2.5 eV on Fe), with Löwdin's projections of the states", "program": "our DFT code", "known_error": "In our tests on eleven compounds of Cr to Ni, VASP's U, which acts on other orbitals than our DFT code's, gave the d states 1 to 9 points more of the valence edge, in one made the lowest empty state another band's, and moved the d states' centre up by up to 0.4 eV and the anion's p down by up to 0.6 in the five where those were compared, while another choice of orbitals often changes a share by 10 to 60% of itself."}, "notes": ["Our DFT code projects the states on free atoms' orbitals, made orthogonal by Löwdin's method, and our own script averages over energy, so counts and shares are approximate.", "A shell's centre is the mean energy of the middle 80% of its filled states, over all its element's atoms, and its marks are the means around their 10% and 90% points. Its count includes its share of the bonds, so a formally empty shell has one too.", "Energies are from the valence-band top, and states are counted down to −12 eV, or −17 for Tl 6s, Tl 6p and Br 4p. A shell may have gaps between its marks, so its centre is a mean and needn't be a level. Weight in a distant band can pull a mark far out, and the centre too.", "The U lowers the filled states of the shell that it acts on and raises the empty ones, so these figures depend on its size.", "The shares of the highest filled and the lowest empty state are means over any states that are degenerate with them. Those within 0.3 eV can differ, since a flatter band nearby can outweigh that state.", "The rest of the states lies in shells that aren't named, such as most elements' outer s, or in no orbital, as between the atoms. Most metals' empty p shells aren't projected on, so their neighbours' counts and shares take in part of that weight.", "These states are calculated without spin–orbit coupling, which would split Br 4p and Tl 6p.", "The remaining notes are on the crystal's structure and ground state.", "In our tests on five chlorides and bromides, the gap in r²SCAN with a U was up to 1.5 eV too narrow.", "r²SCAN+U+rVV10 can choose the wrong magnetic order, or give one to a crystal that really has none."], "structure": {"cell": {"a": 7.732, "b": 10.047, "c": 10.108}, "sites": [["Tl", "4d", 0.1695, 0.25, 0.25], ["Fe", "4c", 0.25, 0, 0.6819], ["Br", "8e", 0.0097, 0.0485, 0.8176], ["Br", "8e", 0.1644, 0.6819, 0.9497]], "relaxed_in": "r²SCAN+U+rVV10 (U = 2.5 eV on Fe)", "starting_structure": "a measured one from the Crystallography Open Database"}, "values": {"filled_shells": {"Tl 6s": {"electrons_per_atom": 2.0, "centre_eV": -3.05, "lower_mark_eV": -4.4, "upper_mark_eV": -0.1}, "Tl 6p": {"electrons_per_atom": 0.8, "centre_eV": null, "lower_mark_eV": null, "upper_mark_eV": -1.0}, "Fe 3d": {"electrons_per_atom": 5.9, "centre_eV": -5.53, "lower_mark_eV": -6.2, "upper_mark_eV": -1.5}, "Br 4p": {"electrons_per_atom": 5.4, "centre_eV": -1.54, "lower_mark_eV": -3.4, "upper_mark_eV": -0.4}}, "shares_within_0.3_eV_of_the_valence_band_top_percent": {"Br 4p": 73, "Tl 6s": 21, "Fe 3d": 5, "Tl 6p": 1, "the rest": 1}, "shares_within_0.3_eV_of_the_conduction_band_bottom_percent": {"Fe 3d": 77, "Br 4p": 19, "Tl 6p": 1, "the rest": 2}, "shares_of_the_highest_filled_state_percent": {"Br 4p": 62, "Tl 6s": 33, "Fe 3d": 4, "Tl 6p": 1, "the rest": 1}, "shares_of_the_lowest_empty_state_percent": {"Fe 3d": 77, "Br 4p": 17, "Tl 6p": 2, "the rest": 3}}, "ground_state": {"method": "r²SCAN+U+rVV10", "program": "our DFT code", "energy_above_hull_meV_per_atom": 6, "magnetic_order": "antiferromagnetic"}, "notes_on_the_results": {"notes": ["Part of Tl 6p lies far down, among the s bands, which pull its lower mark down to −14.1 eV, and can pull its centre too, which comes out at −4.38 eV, so neither is given as a value."]}, "run_times": {"this_property": ["Our DFT code, r²SCAN+U+rVV10 single point with density of states (24 atoms, 36 k-points, 252-point k-mesh for the density of states, spin-polarised): 3.8 min on 16 vCPUs (AMD EPYC)."]}}